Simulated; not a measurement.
{"formula": "Ca4In3Ge4", "space_group": "C2/m", "property": "Bader charges", "method": {"name": "r²SCAN, with Bader's analysis of the density", "program": "our DFT code", "known_error": "In our tests on over 100 crystals, our DFT code's and VASP's mean charges of an element differed by 0.01 e in the median, and by about 0.3 e at most, in perchlorates, where our DFT code's match a calculation with all the electrons."}, "notes": ["Sites are numbered by element in the order of the structure's list, and are given only where an element's atoms differ by 0.05 e or more.", "A Bader charge is not an oxidation state: in a salt it's usually smaller, and in an alloy it also counts how the atoms share the space.", "Our own script averages the atoms' charges, and gives any maximum of the density on a bond between two like atoms of a non-metal or metalloid to those atoms.", "Electrons between the atoms, as in an electride, count as an atom's unless the density has a maximum there."], "values": {"mean_charges_e": {"Ca": 1.36, "In": -0.15, "Ge": -1.25}, "charges_of_unlike_sites_e": {"In1": -0.5, "In2": 0.02}, "mean_basin_volumes_Å3": {"Ca": 14.9, "In": 28.3, "Ge": 30.9}}, "structure": {"cell": {"a": 16.982, "b": 4.452, "c": 7.438, "beta": 107.29}, "sites": [["Ca", "4i", 0.3527, 0, 0.0809], ["Ca", "4i", 0.4262, 0, 0.6373], ["In", "2a", 0, 0, 0], ["In", "4i", 0.2126, 0, 0.6229], ["Ge", "4i", 0.0549, 0, 0.6584], ["Ge", "4i", 0.189, 0, 0.2245]], "relaxed_in": "r²SCAN", "starting_structure": "a calculated one, made by putting other elements into a structure from the Materials Project or the Crystallography Open Database and relaxing it with the learned potential PET-OMat"}, "ground_state": {"method": "r²SCAN", "program": "our DFT code", "energy_above_hull_meV_per_atom": 24, "magnetic_order": "none"}, "run_times": {"this_property": ["Our DFT code, r²SCAN single point with Bader charges (11 atoms, 405 k-points): 21 s on 16 vCPUs (AMD EPYC)."]}}